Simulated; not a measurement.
{"formula": "MgPd2Ga2", "space_group": "P4/mbm", "property": "Bader charges", "method": {"name": "r²SCAN, with Bader's analysis of the density", "program": "our DFT code", "known_error": "In our tests on over 100 crystals, our DFT code's and VASP's mean charges of an element differed by 0.01 e in the median, and by about 0.3 e at most, in perchlorates, where our DFT code's match a calculation with all the electrons."}, "notes": ["A Bader charge is not an oxidation state: in a salt it's usually smaller, and in an alloy it also counts how the atoms share the space.", "Our own script averages the atoms' charges, and gives any maximum of the density on a bond between two like atoms of a non-metal or metalloid to those atoms.", "Electrons between the atoms, as in an electride, count as an atom's unless the density has a maximum there."], "caution": "The crystal's structure or ground state is in some doubt; see the notes after the results.", "structure": {"cell": {"a": 7.128, "c": 3.115}, "sites": [["Mg", "2a", 0, 0, 0], ["Pd", "4g", 0.1477, 0.6477, 0], ["Ga", "4h", 0.3503, 0.8503, 0.5]], "relaxed_in": "r²SCAN", "starting_structure": "a calculated one from the Alexandria database"}, "values": {"mean_charges_e": {"Mg": 1.55, "Pd": -1.03, "Ga": 0.26}, "mean_basin_volumes_Å3": {"Mg": 6.6, "Pd": 20.9, "Ga": 15.4}}, "ground_state": {"method": "r²SCAN", "program": "our DFT code", "energy_above_hull_meV_per_atom": 55, "magnetic_order": "none"}, "notes_on_the_results": {"notes": ["The remaining notes are on the crystal's structure and ground state.", "Another structure of this formula, one from Alexandria in space group C2/c, lies 26 meV per atom below the crystal."]}, "run_times": {"this_property": ["Our DFT code, r²SCAN single point with Bader charges (10 atoms, 550 k-points): 26 s on 4 vCPUs (AMD EPYC)."]}}